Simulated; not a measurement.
{"formula": "BaNi2V2O8", "space_group": "R-3", "property": "surface energy and band edges", "of": {"face": "(0 0 0 1)", "termination": "half a plane of Ba, with O at 0.41 Å beneath it as cut"}, "method": {"name": "r²SCAN+U (U = 2.4 eV on Ni and 1 eV on V) on a slab, with HSE06 for the band edges that are marked so", "program": "dft", "known_error": "Magnets with a gap are untested, and on ten faces of other crystals ionisation energies were on average 0.8 eV too low in r²SCAN and 0.4 eV off in HSE06, and up to 1.7 and 1.1 too low. No slab in those tests had a U."}, "notes": ["The slab was started in the crystal's magnetic order, and no other was tried at the face.", "The band edges are the crystal's own, and leave out the face's states in the gap.", "The moments are sizes, for each element's outermost atoms, however deep those lie. Each is within a sphere whose radius is about 0.4 of its atom's shortest bond, so a change in that bond at the face changes the value by that alone.", "The cut leaves half of one plane on each side, and a face that ends in a whole plane can have very different values.", "The cut breaks 27.5 Ba–O (2.93 to 3.06 Å) bonds per nm², for the two new faces together.", "With a U, the d or f electrons at a face may have several states, and no other was sought.", "The slab is bare and stoichiometric. A learned potential (PET-OMat) chose its cut and starting positions, from which r²SCAN+U relaxed it, with its middle held. A reconstruction may have been missed.", "The remaining notes are on the crystal's structure and ground state.", "In our tests on oxides of divalent Mn or Ni, the gap in r²SCAN with a U was mostly too narrow, by up to 1.8 eV.", "r²SCAN+U can choose the wrong magnetic order, or give one to a crystal that really has none."], "structure": {"cell": {"a": 5.021, "c": 22.638}, "sites": [["Ba", "3a", 0, 0, 0], ["Ni", "6c", 0, 0, 0.1694], ["V", "6c", 0, 0, 0.425], ["O", "6c", 0, 0, 0.3516], ["O", "18f", 0.0028, 0.3449, 0.781]], "relaxed_in": "r²SCAN+U (U = 2.4 eV on Ni and 1 eV on V)", "starting_structure": "a measured one from the Crystallography Open Database", "slab": {"atoms": 78, "thickness_A": 22.6, "surface_cell": {"a": 5.02, "b": 8.7, "gamma": 90.0}}}, "values": {"surface_energy_J_per_m2": 0.58, "ionisation_energy_eV": 5.24, "electron_affinity_eV": 2.09, "ionisation_energy_hse06_eV": 5.85, "electron_affinity_hse06_eV": 1.65, "gap_at_face_eV": 3.0, "empty_surface_states_below_conduction_bottom_eV": 0.15, "tensile_surface_stress_averaged_over_directions_N_per_m": 0.1, "outer_atoms_move_out_from_slab_middle_A": {"Ba": -0.4}, "moment_within_spheres_of_topmost_atoms_μB": {"Ni": 1.67}, "their_moment_within_spheres_in_the_crystal_μB": {"Ni": 1.68}}, "ground_state": {"method": "r²SCAN+U", "program": "dft", "energy_above_hull_meV_per_atom": 0, "magnetic_order": "antiferromagnetic"}, "run_times": {"this_property": ["The learned potential PET-OMat, first guess at the structure, which DFT may not use (13 atoms): 7 s on 4 vCPUs (AMD EPYC).", "The learned potential PET-OMat, screening and relaxations of candidate slabs, 4 runs: from 1.7 min (at most 96 atoms, 1 face) to 6.5 min (at most 96 atoms, 13 faces) on 16 vCPUs (AMD EPYC), summing to 14 min.", "r²SCAN+U relaxation in a fixed cell, 8 runs (8 k-points, spin-polarised, cell with vacuum): from 38 s (39 atoms, 5 steps) to 2.8 min (78 atoms, 7 steps) on 16 vCPUs, summing to 15 min.", "r²SCAN+U single point, 13 runs (spin-polarised): from 22 s (39 atoms, 6 k-points, cell with vacuum) to 2.1 min (78 atoms, 12 k-points, cell with vacuum) on 16 vCPUs (AMD EPYC), summing to 13 min.", "r²SCAN+U single point, 2 runs (13 atoms, spin-polarised): 26 s (64 k-points) and 35 s (72 k-points) on 4 vCPUs (AMD EPYC).", "r²SCAN+U single point with band energies, 4 runs (spin-polarised, cell with vacuum): from 2.9 min (65 atoms, 12 k-points, bands at 29 k-points) to 5.0 min (78 atoms, 12 k-points, bands at 29 k-points) on 16 vCPUs (AMD EPYC), summing to 17 min.", "r²SCAN+U single point with band energies, 2 runs (13 atoms, bands at 1 k-point, spin-polarised): 12 s (32 k-points) and 20 s (49 k-points) on 4 vCPUs (AMD EPYC).", "HSE06 single point with band energies (13 atoms, 32 k-points, bands at 3 k-points, spin-polarised): 44 s on 16 vCPUs (AMD EPYC).", "HSE06 single point, 4 runs (6 k-points, spin-polarised, cell with vacuum): from 2.6 min (39 atoms) to 5.6 min (52 atoms) on 16 vCPUs (AMD EPYC), summing to 16 min.", "Together these used 20 vCPU-hours.", "These runs were for 4 cuts of its faces together."]}}